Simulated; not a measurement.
{"formula": "BaLa2CdO5", "space_group": "I4/mcm", "property": "orbital make-up of the electronic states", "method": {"name": "r²SCAN, with Löwdin's projections of the states", "program": "our DFT code", "known_error": "In our tests on 61 crystals, our DFT code and VASP agreed within 0.05 eV on a centre and 1 point on a share nine times in ten, but another choice of orbitals often changes a share by 10 to 60% of itself, and typically moves a centre by 0.1 eV, or by 0.3 for an early metal's d and 0.7 for a metal's p."}, "notes": ["Our DFT code projects the states on free atoms' orbitals, made orthogonal by Löwdin's method, and our own script averages over energy, so counts and shares are approximate.", "A shell's centre is the mean energy of the middle 80% of its filled states, over all its element's atoms, and its marks are the means around their 10% and 90% points. Its count includes its share of the bonds, so a formally empty shell has one too.", "What a shell has below the lowest energy that is counted, as in the 2s bands of N, O and F, is left out, so its count can be short.", "In our tests against measurement (in arXiv:1505.05245 and arXiv:2007.11150), r²SCAN put the d states of Zn and Cd 1.6 to 3.2 eV too high.", "Energies are from the valence-band top, and states are counted down to −12 eV, or −17 for Ba 5p and Cd 4d. A shell may have gaps between its marks, so its centre is a mean and needn't be a level. Weight in a distant band can pull a mark far out, and the centre too.", "The shares of the highest filled and the lowest empty state are means over any states that are degenerate with them. Those within 0.3 eV can differ, since a flatter band nearby can outweigh that state.", "The rest of the states lies in shells that aren't named, such as most elements' outer s, or in no orbital, as between the atoms. Most metals' empty p shells aren't projected on, so their neighbours' counts and shares take in part of that weight.", "The empty d shell of Ba is projected on for the shares, and not for the counts.", "The d shells of Ba and La are wide enough to take in part of the neighbours' states, so their weight in the filled states can be too high.", "The f shell of La is empty in the free atom, so its count is mixed in from other states, and its weight in the filled states depends much on the projection.", "r²SCAN puts the empty f levels of La too low, so their share of the lowest empty states can be too high.", "These states are calculated without spin–orbit coupling, which would split Ba 5p.", "The remaining notes are on the crystal's structure and ground state.", "The gap in r²SCAN is typically 20 to 30% too narrow, by our tests."], "values": {"filled_shells": {"Ba 5p": {"electrons_per_atom": 5.9, "centre_eV": -11.59, "lower_mark_eV": -11.7, "upper_mark_eV": -11.3}, "La 5d": {"electrons_per_atom": 1.2, "centre_eV": -2.19, "lower_mark_eV": -3.9, "upper_mark_eV": -1.0}, "La 4f": {"electrons_per_atom": 0.2, "centre_eV": -1.34, "lower_mark_eV": -2.8, "upper_mark_eV": -0.3}, "Cd 4d": {"electrons_per_atom": 9.9, "centre_eV": -7.14, "lower_mark_eV": -7.2, "upper_mark_eV": -5.8}, "O 2p": {"electrons_per_atom": 5.0, "centre_eV": -1.62, "lower_mark_eV": -3.1, "upper_mark_eV": -0.4}}, "shares_within_0.3_eV_of_the_valence_band_top_percent": {"O 2p": 90, "La 4f": 2, "La 5d": 2, "Ba 5d": 2, "Cd 4d": 1, "the rest": 3}, "shares_within_0.3_eV_of_the_conduction_band_bottom_percent": {"La 5d": 38, "Ba 5d": 18, "O 2p": 12, "La 4f": 10, "Cd 4d": 1, "the rest": 21}, "shares_of_the_highest_filled_state_percent": {"O 2p": 90, "La 4f": 3, "Cd 4d": 2, "La 5d": 1, "the rest": 3}, "shares_of_the_lowest_empty_state_percent": {"La 5d": 50, "Ba 5d": 19, "La 4f": 10, "O 2p": 9, "Cd 4d": 1, "the rest": 12}}, "structure": {"cell": {"a": 6.942, "c": 12.258}, "sites": [["Ba", "4a", 0, 0, 0.25], ["La", "8h", 0.1744, 0.6744, 0], ["Cd", "4b", 0, 0.5, 0.25], ["O", "4c", 0, 0, 0], ["O", "16l", 0.1546, 0.6546, 0.3726]], "relaxed_in": "r²SCAN", "starting_structure": "a calculated one from the Alexandria database"}, "ground_state": {"method": "r²SCAN", "program": "our DFT code", "energy_above_hull_meV_per_atom": 52, "magnetic_order": "none"}, "notes_on_the_results": {"notes": ["The highest energy at which Ba 5p holds most of the states is −11.33 eV, and the next band begins 4.05 eV above that."]}, "run_times": {"this_property": ["Our DFT code, r²SCAN single point with density of states, 2 runs (18 atoms, 4×4×4 k-mesh, 9×9×9 k-mesh for the density of states): 19 to 28 s each on 16 vCPUs (Intel Xeon).", "Of these, the runs added for the analysis of the shells (methods run: r²SCAN) used 7.5 vCPU-minutes.", "Of these, the runs added for the analysis of the band edges (methods run: r²SCAN) used 5.1 vCPU-minutes.", "A calculation may also rest on runs that weren't added for it."]}}